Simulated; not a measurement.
{"formula": "LiCuFeO4", "space_group": "Imma", "property": "relaxed structure and formation energy", "method": {"name": "r²SCAN+U (U = 2.5 eV on Fe)", "program": "dft", "known_error": "On oxides and halides with a U in our tests, it missed measured formation enthalpies by 0.03 eV per atom and volumes by 1% on average. Its competing phases and elements may have used any of our builds. Put on one zero, their energies agreed within 0.13 meV per atom in nine of ten, but about one magnetic run in fifty ended in another state."}, "notes": ["A learned potential took the relaxation's first steps, and DFT finished it. No distortion of lower symmetry was looked for, except any that an order of spins or orbitals brings, so the crystal may be unstable against one.", "The hull is built from a list of measured and predicted phases of these elements, in the same method. Most of those were relaxed by a learned potential and then loosely by DFT, which in a few left the potential's cell as it was.", "The energies of the metals with a U, and of O₂, F₂ and Cl₂, each have a shift that is fitted to measured formation enthalpies.", "A label such as O1 counts that element's sites, in the structure's order.", "The formation energy is relative to bcc Li, fcc Cu, Fe's fitted energy and O₂'s fitted energy.", "Our list of phases has no other structure of this formula, so none was compared.", "The relaxed crystal is itself among the listed phases, one from the Materials Project.", "r²SCAN binds monovalent Cu in oxides too weakly against divalent Cu and the metal, by about 0.1 eV for each Cu atom in our test against measurement. So it makes Cu₂O unstable against CuO and Cu, though the real one is stable.", "Its gap is called direct or indirect in the zone of the magnetic cell, which is twice as large as the crystal's primitive cell and folds its bands.", "In our tests on oxides, the gap in r²SCAN with a U missed measured ones by 0.5 eV on average, and was about as often too wide as too narrow.", "r²SCAN+U can choose the wrong magnetic order, or give one to a crystal that really has none."], "caution": "Some of these results are doubtful; see the notes after them.", "structure": {"cell": {"a": 5.419, "b": 5.519, "c": 9.664}, "sites": [["Li", "4e", 0, 0.25, 0.6452], ["Cu", "4c", 0.25, 0.25, 0.25], ["Fe", "4a", 0, 0, 0], ["O", "8h", 0, 0.0297, 0.2236], ["O", "8i", 0.2257, 0.25, 0.9892]], "relaxed_in": "r²SCAN+U (U = 2.5 eV on Fe)", "before_relaxation": {"source": "a calculated one from the Materials Project", "space_group": "Imma", "cell": {"a": 5.542, "b": 5.646, "c": 9.714}, "sites": [["Li", "4e", 0, 0.25, 0.6453], ["Cu", "4c", 0.25, 0.25, 0.25], ["Fe", "4a", 0, 0, 0], ["O", "8h", 0, 0.0319, 0.2238], ["O", "8i", 0.2254, 0.25, 0.9878]]}}, "values": {"formation_energy_eV_per_atom": -1.328, "energy_above_hull_meV_per_atom": 58, "band_gap_eV": 1.05, "gap_is_direct": false, "least_direct_gap_eV": 1.09, "density_g_per_cm3": 4.37, "volume_Å3_per_atom": 10.32, "magnetic_order": "antiferromagnetic", "kind_of_order_is_decided_in_this_method": true, "net_moment_μB_per_formula_unit": 0.0, "dimensions_of_bonding": 3, "is_polar": false, "nearest_neighbours_Å": {"Cu–O": 1.84, "Fe–O": 1.85, "Li–O": 1.97}, "neighbours": {"Li": "4 O (2 at 1.97 and 2 at 2.00 Å) [LiO₄ tetrahedron, angles 98 to 115°]", "Cu": "6 O (4 at 1.84 and 2 at 2.52 Å) [CuO₄ square, angles 83 to 97°]", "Fe": "6 O (4 at 1.85 and 2 at 2.17 Å) [FeO₆ octahedron, uneven bonds, angles 83 to 97°]", "O1": "2 Cu at 1.84 Å, 1 Li at 2.00 Å and 1 Fe at 2.17 Å", "O2": "2 Fe at 1.85 Å, 1 Li at 1.97 Å and 1 Cu at 2.52 Å"}, "shortest_distances_of_other_pairs_Å": {"Cu–Cu": 2.71, "Fe–Fe": 2.76, "Cu–Fe": 3.09, "Li–Cu": 3.24, "Li–Fe": 3.35, "Li–Li": 3.38}, "lowest_mixture_of_other_formulas": [{"formula": "LiCuO2", "space_group": "P2_1/c", "share_of_atoms": 0.457, "formation_energy_eV_per_atom": -1.354, "structure_is_from": "OQMD"}, {"formula": "LiFe5O8", "space_group": "P4_332", "share_of_atoms": 0.4, "formation_energy_eV_per_atom": -1.789, "structure_is_from": "the Materials Project"}, {"formula": "O2", "share_of_atoms": 0.076}, {"formula": "Cu3O4", "space_group": "P2_1/c", "share_of_atoms": 0.067, "formation_energy_eV_per_atom": -0.753, "structure_is_by_analogy": true}], "energy_above_that_mixture_meV_per_atom": 58}, "notes_on_the_results": {"notes": ["Through its 4 O, Li shares corners with 6 Cu and 6 Fe. Through its 6 O, Cu shares edges with 2 Cu and 4 Fe, and corners with 6 Li. Through its 6 O, Fe shares edges with 4 Cu and 2 Fe, and corners with 6 Li.", "Occupations of the d shells' natural orbitals, out of 1 for each spin, with U = 2.5 eV on Fe: Fe, majority 1.00, 0.99 × 2, 0.98, 0.68 and minority 0.39, 0.29, 0.18, 0.16, 0.15.", "The electrons with a U may settle in several states, and this is the lowest that a search found in this cell."]}, "run_times": {"relaxation_and_ground_state": ["The learned potential PET-OMat, first guess at the structure, which DFT may not use (14 atoms): 9 s on 4 vCPUs (Intel Xeon).", "r²SCAN+U single point, 12 runs (spin-polarised): from 14 s (14 atoms, 75 k-points, light settings) to 32 s (28 atoms, 48 k-points, light settings) on 4 vCPUs (Intel Xeon), summing to 4.7 min.", "r²SCAN+U single point, 6 runs (spin-polarised): from 9 s (28 atoms, 64 k-points, light settings) to 40 s (28 atoms, 128 k-points) on 16 vCPUs (Intel Xeon), summing to 2.6 min.", "r²SCAN+U search for the lowest filling of the orbitals, 2 runs (spin-polarised, light settings): 50 s (28 atoms, 15 k-points) and 73 s (14 atoms, 16 k-points) on 4 vCPUs (Intel Xeon).", "r²SCAN+U relaxation, 2 runs (spin-polarised, 6 steps): 13 s (14 atoms, 128 k-points) and 43 s (28 atoms, 32 k-points) on 16 vCPUs (Intel Xeon).", "r²SCAN+U single point (14 atoms, 75 k-points, light settings): 19 s on 4 vCPUs (Intel Xeon).", "r²SCAN+U single point with band energies, 3 runs (28 atoms, 128 k-points, spin-polarised): from 32 s (bands at 30 k-points) to 51 s (bands at 87 k-points) on 16 vCPUs (Intel Xeon), summing to 2.1 min.", "Together these used 2.0 vCPU-hours."]}}